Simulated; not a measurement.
{"formula": "Cs2NiGeBr6", "space_group": "Fm-3m", "property": "effective masses", "method": {"name": "r²SCAN+U+rVV10 without spin–orbit coupling or phonons, as the bare bands' conductivity masses, averaged over each edge's carriers at 300 K", "program": "The DFT code and BoltzTraP2 26.3.1", "known_error": "We have no test on magnets, whose masses depend strongly on the functional and the U."}, "notes": ["The distance to the next band is the least at one k-point, among the states within 0.1 eV of the edge.", "The moments are held in their order, which a real crystal may have lost at 300 K. Another order, even of nearly the same energy, can halve or double a heavy mass.", "These masses can depend strongly on the U, and with the same U two codes differed by a quarter in one of our tests. Real carriers in such a crystal may hop as small polarons, which are left out.", "The remaining notes are on the crystal's structure and ground state.", "In our tests on five chlorides and bromides, the gap in r²SCAN with a U was up to 1.5 eV too narrow.", "r²SCAN+U+rVV10 can choose the wrong magnetic order, or give one to a crystal that really has none."], "structure": {"cell": {"a": 10.684}, "sites": [["Cs", "8c", 0.25, 0.25, 0.25], ["Ni", "4a", 0, 0, 0], ["Ge", "4b", 0.5, 0.5, 0.5], ["Br", "24e", 0.2414, 0, 0]], "relaxed_in": "r²SCAN+U+rVV10 (U = 2.4 eV on Ni)", "starting_structure": "a calculated one from the Open Quantum Materials Database"}, "values": {"electron_mass_mₑ": 1.1, "electron_density_of_states_mass_mₑ": 3.9, "effective_density_of_conduction_states_at_300_K_per_cm3": 1.9e+20, "distance_to_the_next_conduction_band_of_its_spin_eV": 0.0, "hole_mass_mₑ": 0.66, "hole_density_of_states_mass_mₑ": 1.4, "effective_density_of_valence_states_at_300_K_per_cm3": 4.2e+19, "distance_to_the_next_valence_band_of_its_spin_eV": 0.44}, "ground_state": {"method": "r²SCAN+U+rVV10", "program": "dft", "energy_above_hull_meV_per_atom": 40, "magnetic_order": "antiferromagnetic"}, "notes_on_the_results": {"notes": ["The magnetic cell is twice as large as the crystal's primitive cell. That folds the bands, so the next band can be the same one, brought from another wavevector."]}, "run_times": {"this_property": ["r²SCAN+U+rVV10 single point with band energies, 7 runs (20 atoms, 64 k-points, spin-polarised): from 19 s (bands at 1 k-point) to 2.8 min (bands at 264 k-points) on 16 vCPUs, summing to 8.8 min.", "BoltzTraP2, band interpolation and Boltzmann transport (20 atoms, 8 bands, 466 irreducible k-points): 7 s on 4 vCPUs (AMD EPYC).", "Together these used 2.3 vCPU-hours."]}}